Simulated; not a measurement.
{"formula": "Y3Zn9Ga2", "space_group": "Immm", "property": "relaxed structure and formation energy", "method": {"name": "r²SCAN", "program": "dft", "known_error": "On alloys and other crystals with few anions or none in our tests, it missed measured formation enthalpies by 0.05 eV per atom and volumes by 1.5% on average. Its competing phases and elements may have used any of our builds. Put on one zero, their energies agreed within 0.13 meV per atom in nine of ten, but about one magnetic run in fifty ended in another state."}, "notes": ["The hull is built from a list of measured and predicted phases of these elements, in the same method. Most of those were relaxed by a learned potential and then loosely by DFT, which in a few left the potential's cell as it was.", "In our tests the cohesive energies of 22 transition metals missed by 0.4 eV per atom on average, and a compound carries its elements' errors in proportion.", "The states at the Fermi level are averaged over about 0.1 eV.", "A label such as Y1 counts that element's sites, in the structure's order.", "The formation energy is relative to hcp Y (ferromagnetic in r²SCAN, unlike the real metal; the moments lower that metal by about 40 meV per Y atom), hcp Zn and α-Ga.", "Our list of phases has no other structure of this formula, so none was compared."], "values": {"formation_energy_eV_per_atom": -0.414, "energy_above_hull_meV_per_atom": 50, "cohesive_energy_eV_per_atom": 2.65, "band_gap_eV": 0.0, "states_at_fermi_level_per_eV_per_atom": 0.4, "unenhanced_sommerfeld_coefficient_mJ_per_K2_per_mol_of_atoms": 0.93, "density_g_per_cm3": 6.67, "volume_Å3_per_atom": 17.68, "magnetic_order": "none", "dimensions_of_bonding": 3, "is_polar": false, "nearest_neighbours_Å": {"Zn–Zn": 2.5, "Zn–Ga": 2.53, "Y–Zn": 3.03}, "neighbours": {"Y1": "12 Zn (4 at 3.14 and 8 at 3.17 Å) and 4 Ga at 3.49 Å", "Y2": "12 Zn at 3.03 to 3.31 Å and 2 Ga at 3.10 Å", "Zn1": "4 Zn at 2.75 Å, 4 Ga at 2.86 Å and 4 Y at 3.21 Å [cuboctahedron]", "Zn2": "4 Zn (2 at 2.52, 1 at 2.61 and 1 at 2.75 Å), 2 Ga at 2.75 Å and 4 Y (2 at 3.06, 1 at 3.14 and 1 at 3.31 Å)", "Zn3": "4 Zn (1 at 2.50, 2 at 2.52 and 1 at 2.61 Å), 1 Ga at 2.53 Å and 4 Y (2 at 3.03 and 2 at 3.17 Å)", "Ga": "8 Zn (2 at 2.53, 4 at 2.75 and 2 at 2.86 Å) and 4 Y (2 at 3.10 and 2 at 3.49 Å)"}, "shortest_distances_of_other_pairs_Å": {"Y–Y": 3.79, "Ga–Ga": 3.87}, "lowest_mixture_of_other_formulas": [{"formula": "Y3Zn22", "space_group": "I4_1/amd", "share_of_atoms": 0.51, "formation_energy_eV_per_atom": -0.3, "structure_is_by_analogy": true}, {"formula": "YZnGa", "space_group": "P6_3mc", "share_of_atoms": 0.429, "formation_energy_eV_per_atom": -0.677, "structure_is_by_analogy": true}, {"formula": "YZn5", "space_group": "P6/mmm", "share_of_atoms": 0.061, "formation_energy_eV_per_atom": -0.345, "structure_is_from": "the Materials Project"}], "energy_above_that_mixture_meV_per_atom": 50}, "structure": {"cell": {"a": 4.218, "b": 9.444, "c": 12.432}, "sites": [["Y", "2a", 0, 0, 0], ["Y", "4i", 0, 0, 0.3051], ["Zn", "2d", 0.5, 0, 0.5], ["Zn", "8l", 0, 0.2763, 0.141], ["Zn", "8l", 0, 0.3678, 0.3388], ["Ga", "4h", 0, 0.205, 0.5]], "relaxed_in": "r²SCAN", "before_relaxation": {"source": "a calculated one from the Alexandria database", "space_group": "Immm", "cell": {"a": 4.286, "b": 9.519, "c": 12.508}, "sites": [["Y", "2a", 0, 0, 0], ["Y", "4i", 0, 0, 0.3038], ["Zn", "2d", 0.5, 0, 0.5], ["Zn", "8l", 0, 0.2768, 0.1419], ["Zn", "8l", 0, 0.3682, 0.3401], ["Ga", "4h", 0, 0.2006, 0.5]]}}, "notes_on_the_results": {"notes": ["DFT reaches this structure both by itself and after a learned potential has taken the relaxation's first steps. No distortion of lower symmetry was looked for, except any that an order of spins or orbitals brings, so the crystal may be unstable against one.", "No lower state came from starting with parallel spins."]}, "run_times": {"relaxation_and_ground_state": ["The learned potential PET-MAD, first guess at the structure, which DFT may not use (14 atoms): 19 s on 4 vCPUs (AMD EPYC).", "r²SCAN single point, 5 runs (14 atoms): from 11 s (135 k-points, light settings) to 24 s (135 k-points, spin-polarised, light settings) on 4 vCPUs (AMD EPYC), summing to 91 s.", "r²SCAN single point (14 atoms, 400 k-points): 12 s on 16 vCPUs (AMD EPYC).", "r²SCAN relaxation, 3 runs (14 atoms): from 10 s (81 k-points, 4 steps) to 17 s (400 k-points, 4 steps) on 16 vCPUs (AMD EPYC), summing to 44 s.", "r²SCAN single point with band energies (14 atoms, 288 k-points, bands at 166 k-points): 18 s on 16 vCPUs (AMD EPYC).", "Together these used 27 vCPU-minutes."]}}